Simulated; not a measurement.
{"formula": "KCN", "space_group": "Pmmn", "property": "the elastic constants, and the bulk, shear and Young's moduli", "method": {"name": "small strains, starting from the crystal as relaxed in LDA", "program": "our DFT code", "run_in": "LDA", "as_run": ["Our DFT code strained the relaxed crystal, in LDA."], "by_quantity": ["bulk modulus: LDA, Hill's mean", "elastic constant C₁₁, elastic constant C₁₂, elastic constant C₁₃, elastic constant C₃₃, elastic constant C₄₄, elastic constant C₆₆: LDA; in the model cell's axes, which needn't be the real crystal's"], "in_general": "The cell is strained slightly along each independent direction, its atoms are relaxed, and the elastic constants are read from the stresses, in the ground state's own method and magnetic order. The moduli are Hill's means for a dense polycrystal at 0 K. They say how a perfect crystal gives at first, and nothing of when it yields or breaks. Our DFT code, VASP or ABINIT gives the forces and stresses, and our own scripts fit the constants to them. Outside our DFT code they also relax the atoms, and they correct VASP's stress for its cutoff.", "caveats": ["At room temperature it is cubic, with its CN ions oriented at random. This is the ordered orthorhombic form that it takes when cold."]}, "notes": ["Our DFT code strained the relaxed crystal, in LDA."], "caution": "Some of these results are doubtful; see the notes after them.", "values": {"bulk_modulus_in_GPa": 22, "shear_modulus_in_GPa": 7, "Young's_modulus_in_GPa": 19}, "structure": {"origin_choice": 2, "cell": {"a": 4.011, "b": 5.853, "c": 5.184}, "sites": [["K", "2a", 0.25, 0.25, 0.2229], ["C", "2b", 0.25, 0.75, 0.3665], ["N", "2b", 0.25, 0.75, 0.141]], "relaxed_in": "LDA", "starting_structure": "a calculated one from the Materials Cloud three-dimensional crystals database, as copied in the data set Massive Atomic Diversity"}, "notes_on_the_results": {"notes": ["Elastic constants in GPa (atoms relaxed under strains of about 1%, x along a and y in the plane of a and b): C₁₁ = 34.3, C₁₂ = 4.3, C₁₃ = 28.1, C₂₂ = 45.1, C₂₃ = 6.2, C₃₃ = 51.4, C₄₄ = 2.5, C₅₅ = 6.7, C₆₆ = 4.0.", "A polycrystal, by Hill's mean: bulk modulus 22.2 GPa, shear modulus 6.9 GPa, Young's modulus 18.8 GPa, Poisson's ratio 0.36. The crystal is so anisotropic that the mean is only a rough guide, since Reuss's and Voigt's bounds put the shear modulus between 5.0 and 8.8 GPa."]}, "run_times": {"this_calculation": ["Our DFT code, LDA relaxation in a fixed cell for the elastic constants, 7 runs (6 atoms, 144 k-points): from 4 s (2 steps) to 19 s (6 steps) on 4 vCPUs, summing to 89 s."]}}